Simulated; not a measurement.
{"formula": "HfCoRu2C", "space_group": "P4/mmm", "property": "orbital make-up of the electronic states", "method": {"name": "r²SCAN, with Löwdin's projections of the states", "program": "our DFT code", "known_error": "In our tests on 61 crystals, our DFT code and VASP agreed within 0.05 eV on a centre and 1 point on a share nine times in ten, but another choice of orbitals often changes a share by 10 to 60% of itself, and typically moves a centre by 0.1 eV, or by 0.3 for an early metal's d and 0.7 for a metal's p."}, "notes": ["Our DFT code projects the states on free atoms' orbitals, made orthogonal by Löwdin's method, and our own script averages over energy, so counts and shares are approximate.", "A shell's centre is the mean energy of the middle 80% of its filled states, over all its element's atoms, and its marks are the means around their 10% and 90% points. Its count includes its share of the bonds, so a formally empty shell has one too.", "Energies are from the Fermi level, and states are counted down to −12 eV, or −17 for Hf 5d and C 2p. A shell may have gaps between its marks, so its centre is a mean and needn't be a level. Weight in a distant band can pull a mark far out, and the centre too.", "Densities of states are of both spins, and are converged to about 5%, except beside narrow peaks and in dips. Those at the Fermi level are averaged over about 0.1 eV, so beside a steep edge they take in its tail.", "The rest of the states lies in shells that aren't named, such as most elements' outer s, or in no orbital, as between the atoms. Most metals' empty p shells aren't projected on, so their neighbours' counts and shares take in part of that weight.", "These states are calculated without spin–orbit coupling, which would split Hf 5d.", "The remaining notes are on the crystal's structure and ground state.", "r²SCAN puts the magnetic metals Cr, Fe and Co too low in energy beside many of their compounds, so one that has been made can seem unstable, most of all where that element is among its competing phases.", "r²SCAN can give a metal moments that are too large, or that the real one lacks, and can choose the wrong order."], "structure": {"cell": {"a": 4.071, "c": 3.833}, "sites": [["Hf", "1a", 0, 0, 0], ["Co", "1c", 0.5, 0.5, 0], ["Ru", "2e", 0, 0.5, 0.5], ["C", "1d", 0.5, 0.5, 0.5]], "relaxed_in": "r²SCAN", "starting_structure": "a calculated one from the Alexandria database"}, "values": {"filled_shells": {"Hf 5d": {"electrons_per_atom": 2.8, "centre_eV": -3.29, "lower_mark_eV": -5.6, "upper_mark_eV": -1.5}, "Co 3d": {"electrons_per_atom": 7.7, "centre_eV": -2.35, "lower_mark_eV": -4.7, "upper_mark_eV": -0.8}, "Ru 4d": {"electrons_per_atom": 7.1, "centre_eV": -3.15, "lower_mark_eV": -6.0, "upper_mark_eV": -1.0}, "C 2p": {"electrons_per_atom": 3.2, "centre_eV": -6.08, "lower_mark_eV": -7.7, "upper_mark_eV": -3.2}}, "states_at_the_fermi_level_per_eV_per_atom": 0.26, "mean_states_per_eV_per_atom_in_ranges_from_the_fermi_level": {"−1.5 to 0 eV": 0.72, "−0.3 to 0 eV": 0.25, "0 to 0.3 eV": 0.28, "0 to 1.5 eV": 0.55}, "shares_at_the_fermi_level_percent": {"Co 3d": 46, "Ru 4d": 40, "C 2p": 6, "Hf 5d": 2, "the rest": 6}, "states_at_the_fermi_level_per_eV_per_atom_of_its_element": {"Hf 5d": 0.028, "Co 3d": 0.59, "Ru 4d": 0.26, "C 2p": 0.072}}, "ground_state": {"method": "r²SCAN", "program": "our DFT code", "energy_above_hull_meV_per_atom": 131, "magnetic_order": "ferromagnetic"}, "notes_on_the_results": {"notes": ["Within 1.5 eV of the Fermi level the density of states, per eV and atom and averaged over about 0.1 eV, is highest (1.31) at −1.05 eV. Within 1.5 eV of the Fermi level it is lowest (0.25) at −0.20 eV."]}, "run_times": {"this_property": ["Our DFT code, r²SCAN single point with density of states (5 atoms, 9×9×9 k-mesh, 4,352-point k-mesh for the density of states, spin-polarised): 26 s on 16 vCPUs (AMD EPYC)."]}}